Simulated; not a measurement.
{"formula": "RbAuH4", "space_group": "C2/c", "property": "Mössbauer parameters", "of": {"nucleus": "197Au"}, "method": {"name": "r²SCAN", "program": "dft", "known_error": "Those of linear gold(I) were 11 to 38% too small, and those of square-planar gold(III) up to 1.9 mm/s off, most of all where the measured one is near zero."}, "notes": ["Spin–orbit coupling is left out, which can move the gradients at and beside Au. In our tests it moved some heavy elements' by next to nothing, and Bi's in Bi₂Se₃ by over half.", "The line was fitted to shifts from −1.47 to +2.45 mm/s, so one outside that range may be further off.", "The remaining notes are on the crystal's structure and ground state.", "The gap in r²SCAN is typically 20 to 30% too narrow, by our tests."], "values": {"sites": {"Au": {"isomer_shift_mm_per_s": null, "quadrupole_splitting_mm_per_s": 10.23, "Vzz_1e21_V_per_m2": 96.5, "asymmetry": 0.01, "Vzz_axis": "at 90° to its shortest bond (to H)"}}}, "structure": {"cell": {"a": 10.092, "b": 5.33, "c": 8.109, "beta": 108.58}, "sites": [["Rb", "4e", 0, 0.2167, 0.25], ["Au", "4c", 0.25, 0.25, 0], ["H", "8f", 0.0819, 0.2962, 0.929], ["H", "8f", 0.2247, -0.0006, 0.1016]], "relaxed_in": "r²SCAN", "starting_structure": "a calculated one, made by putting other elements into a structure from the Materials Project or the Crystallography Open Database and relaxing it with the learned potential PET-OMat"}, "ground_state": {"method": "r²SCAN", "program": "dft", "energy_above_hull_meV_per_atom": 35, "magnetic_order": "none"}, "notes_on_the_results": {"notes": ["The parameters are for atoms at rest. Velocities are for the γ ray of 77.3 keV. The splitting has the sign of eQVzz, for the ground level's tabulated quadrupole moment Q of +547 mb (Stone, IAEA, INDC(NDS)-0833, 2021).", "At Au the isomer shift comes out as +5.23 mm/s.", "By Löwdin's projections in the DFT code, Au's d orbitals hold 9.45 electrons, and dxy + dx²−y² − (dxz + dyz)/2 − dz² is −0.39, with z along the axis of Vzz. These counts move charge from anions to cations, so they compare only between sites with like neighbours, and to about 0.03 electron. A positive imbalance makes Vzz more positive, but uneven p orbitals, which aren't counted, often outweigh it.", "The isomer shift is against a source in Pt, from the density at the nucleus by a straight line that is fitted to the measured shifts of 12 sites. It misses those by nearly a fifth of their range, so the shift isn't given as a value."]}, "run_times": {"this_property": ["r²SCAN single point with electric field gradients (12 atoms, 192 k-points): 19 s on 4 vCPUs (Intel Xeon).", "r²SCAN single point (12 atoms, 192 k-points): 22 s on 4 vCPUs (Intel Xeon).", "Together these used 2.7 vCPU-minutes."]}}